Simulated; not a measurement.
{"title": "Co-reactant's ligand exchange, on α-cristobalite SiO₂(101) with 4.9 single silanols per nm²: first AlMe₂(OiPr) monomer binds at O–H and loses Me as CH₄; and in this step H₂ replaces the grafted group's Me with H, releasing CH₄", "sort": "co-reactant's ligand exchange", "process": "Steps of this sort occur in a co-reactant's half-cycle of atomic layer deposition. These molecules and this surface are one of many combinations that were calculated for comparison, and need not be a working process.", "equation": "O–AlMe(OiPr)* + H₂ → O–AlH(OiPr)* + CH₄", "notation": "A star marks what is bound to the surface. The atoms before a grafted atom count the surface's hydrogens that its ligands have taken, and it may be bonded to more. Me is methyl and OiPr is isopropoxo.", "surface": "α-cristobalite SiO₂(101) with 4.9 single silanols per nm², carrying the product of O–H* + AlMe₂(OiPr) → O–AlMe(OiPr)* + CH₄. Its Al atom is bonded to one O and one OH of the face's own", "molecules": ["AlMe₂(OiPr), isopropoxodimethylaluminium (DMAI)", "H₂, hydrogen", "CH₄, methane"], "series": [{"series": "on α-cristobalite SiO₂(101) with 4.9 single silanols per nm²: first a precursor of Al binds at O–H and loses Me as CH₄; and in this step H₂ replaces the grafted group's Me with H, releasing CH₄", "what_changes": "the rest of the precursor", "here": "AlMe₂(OiPr) monomer"}, {"series": "on α-cristobalite SiO₂(101) with 4.9 single silanols per nm²: first AlMe₂(OiPr) monomer binds at O–H and loses Me as CH₄; and in this step HY replaces the grafted group's Me with Y, releasing CH₄", "what_changes": "the molecule HY", "here": "H₂"}], "method": {"slab": "The slab was cut from the bulk crystal, with two sheets of tetrahedra. Its lowest layers are held at the bulk's places, and their cut bonds are capped with H. Its top was annealed with the learned potential PET-MAD-S 1.6, and r²SCAN+rVV10 then chose among several forms. The cell has r²SCAN+rVV10's own lattice constants. For this record DFT relaxed all but the 40 held atoms of the slab's 127 (AlSi₃₂C₄H₂₅O₆₅), in a periodic cell of 12.86 by 12.86 Å at 99° (1.63 nm²) that is 25 Å high. Any DFT that went into making the slab beforehand, as for its lattice constants, was done in our DFT code, another plane-wave PAW code.", "dft": "Plane-wave PAW DFT in VASP 6.6.1, with a cutoff of 500 eV, the Γ point alone, Gaussian smearing of 0.01 eV and a dipole correction. Each gas is one molecule in a box, at the same cutoff. The PAW datasets are VASP's Al, C_GW_new, H_GW, O_GW_new and Si, whose projectors are applied in real space on slabs. Structures were converged on r²SCAN+rVV10's own forces, to 0.03 eV/Å unless a doubt says otherwise, by our optimiser, in which a learned potential only chooses the next point. Each energy is then a single point from a fresh start, with its total moment held at a whole number. Where a closed shell on a slab had orbitals that polarise easily, or a narrow gap, a start with opposed moments was tried too, and a triplet if that won, if the gap was narrow or, in r²SCAN+rVV10, if one atom had filled and empty levels close together. A molecule with a small gap was tried at other total moments. Other methods began from r²SCAN+rVV10's moments, and on a slab kept an open shell's total. The lowest state is given, and that search can miss a lower one. The values in HSE06-D3(BJ), rev-vdW-DF2 and RPBE are such single points on r²SCAN+rVV10's structures, and not those methods' own minima or saddles. RPBE has no dispersion term, so can put a state that dispersion binds, as it does a large adsorbed molecule, far too high. Short launches in RPBE start each run, seed its spins, and print the charges of r²SCAN+rVV10's orbitals, which they then hold still. Their energies and forces, of which VASP can warn, aren't used.", "search": "Paths were searched with the potential PET-MAD (PET-MAD-S 1.6, learned from r²SCAN without spin), with D3(BJ) added. From 1 choice of reacting atoms it relaxed 210 poses with the bonds half made, tried to climb from 22 of them to saddles, and drove the bonds from 20 other starts, and found 42 paths, repeats included. A second learned potential made 139 further searches for saddles and relaxed 200 poses of the adsorbed gas. The path that is given began as the second potential's proposal. 5 of the lowest paths were then tried in DFT. The record gives one that runs downhill from the gas if there is one, and otherwise the lowest, preferring those without side reactions. Each saddle has a negative curvature in DFT, and was followed down on both sides. A lower path, or another reaction altogether, may exist. Any barrier between the gas and the path's start wasn't searched for in DFT.", "zero_point_terms": "They are harmonic, from the vibrations of 11 atoms at and around the reacting bonds, with all the others held. Each is for r²SCAN+rVV10's own states, and needn't suit a method whose value is between others. DFT's are from central differences of 0.03 Å, which soften the turning of an X–H, so that a free H₂'s or HF's reads up to about 200i cm⁻¹. "}, "known_errors": ["This sort of step missed our check against measurements. Against 4 measured apparent activation energies, of silanes with silica's OH and of water with Al–CH₃, with zero-point terms added, r²SCAN+rVV10 was off by 0.27 eV on average (31% of their mean size), and too low in 2. On the same structures the error was 0.26 eV (30%) in HSE06-D3(BJ), 0.28 eV (33%) in rev-vdW-DF2, 0.48 eV (56%) in RPBE. Of 5 differences over 0.3 eV between those cases, r²SCAN+rVV10 had the right sign in 3, and was off by 0.45 eV (55%) on average. One reference was measured in supercritical CO₂, and one is our slope through two measured rates. No barrier of a metal precursor, or on a nitride, was checked. As a rough test of energies, one molecule's ligand exchanges in r²SCAN+rVV10 released this share of a whole cycle's measured heat, which includes the film's condensation: 72% for Al₂O₃. These checks, and any counts of repeated searches, are from calculations in our DFT code, another code. On our DFT code's structures for 81 cases, VASP's barriers and energies differed from that code's by a mean 0.016 eV in r²SCAN+rVV10 (1.4% of their mean size), by 0.009 eV or less in HSE06-D3(BJ) and RPBE (under 1%), and by 0.031 eV in rev-vdW-DF2 (3%). In the 38 quickest of 64 cases that were repeated whole, r²SCAN+rVV10's values differed by a median 0.013 eV (1%). But three of those searches ended with another path or site, and had values up to fourfold, or 1.5 eV, apart.", "In 97 random steps of this kind, searched with one potential, a second search with twice the tries found a path more than 0.1 eV lower, or one with no barrier, in 16, where barriers averaged 0.9 eV. Three slower ones hadn't ended, and neither search can find a mechanism that wasn't among its routes.", "In our DFT code, a finer k-mesh moved barriers and reaction energies by under 0.01 eV on average (under 1%), and by 0.17 eV at most.", "Energies are electronic ones, extrapolated to no smearing, with no zero-point, thermal or entropy terms and no spin–orbit coupling. They hold for this slab and coverage, and the slab's size wasn't varied for this case."], "reacting_bonds": {"site_and_mechanism": "at the grafted Al, with the molecule's hydrogen going straight to the Me", "bonds_to_form": ["H129–C113", "Al112–H128"], "bonds_to_break": ["H128–H129", "Al112–C113"]}, "outcome": "One saddle was found on the path.", "values": [{"quantity": "barrier", "definition": "The energy of the saddle less that of the path's start.", "eV": {"r²SCAN+rVV10": 1.86, "HSE06-D3(BJ)": 1.94, "rev-vdW-DF2": 1.92, "RPBE": 2.01}, "agreement": "The slab's 3 methods with dispersion span 0.08 eV, or 4% of r²SCAN+rVV10's value.", "zero_point_term_to_add_eV": {"r²SCAN+rVV10": 0.08}}, {"quantity": "saddle's energy from the gas", "definition": "The energy of the saddle less that of the reactants apart. It's negative where the saddle lies below the gas's level.", "eV": {"r²SCAN+rVV10": 1.79, "HSE06-D3(BJ)": 1.85, "rev-vdW-DF2": 1.86, "RPBE": 2.06}, "agreement": "The slab's 3 methods with dispersion agree on the sign, and span 0.07 eV, or 4% of r²SCAN+rVV10's value. RPBE, without dispersion, has the same sign as r²SCAN+rVV10.", "zero_point_term_to_add_eV": {"r²SCAN+rVV10": 0.13}}, {"quantity": "reverse barrier", "definition": "The energy of the saddle less that of the path's end.", "eV": {"r²SCAN+rVV10": 2.15, "HSE06-D3(BJ)": 2.25, "rev-vdW-DF2": 2.18, "RPBE": 2.26}, "agreement": "The slab's 3 methods with dispersion span 0.10 eV, or 5% of r²SCAN+rVV10's value.", "zero_point_term_to_add_eV": {"r²SCAN+rVV10": -0.07}}, {"quantity": "largest rise", "definition": "Each method's own largest rise from one state to a later one, between the reactants and the products, among the states that it calculated. In r²SCAN+rVV10 it's from the path's start to the saddle.", "eV": {"r²SCAN+rVV10": 1.86, "HSE06-D3(BJ)": 1.94, "rev-vdW-DF2": 1.92, "RPBE": 2.06}, "agreement": "The slab's 3 methods with dispersion span 0.08 eV, or 4% of r²SCAN+rVV10's value.", "zero_point_term_to_add_eV": {"r²SCAN+rVV10": 0.08}}, {"quantity": "adsorption energy", "definition": "The energy of the path's start less that of the reactants apart. It's negative where the gas binds, before it reacts. Only places near the reacting sites were searched.", "eV": {"r²SCAN+rVV10": -0.07, "HSE06-D3(BJ)": -0.08, "rev-vdW-DF2": -0.07, "RPBE": 0.05}, "agreement": "The slab's 3 methods with dispersion agree on the sign, and span 0.01 eV. RPBE, without dispersion, has the opposite sign to r²SCAN+rVV10.", "zero_point_term_to_add_eV": {"r²SCAN+rVV10": 0.05}}, {"quantity": "reaction energy", "definition": "The energy of the products apart less that of the reactants apart. It's negative where the step releases energy. The surface after was relaxed from this path's end, and may not be in its lowest form.", "eV": {"r²SCAN+rVV10": -0.17, "HSE06-D3(BJ)": -0.21, "rev-vdW-DF2": -0.17, "RPBE": -0.31}, "agreement": "The slab's 3 methods with dispersion agree on the sign, and span 0.04 eV, or 24% of r²SCAN+rVV10's value. RPBE, without dispersion, has the same sign as r²SCAN+rVV10.", "zero_point_term_to_add_eV": {"r²SCAN+rVV10": 0.18}}, {"quantity": "reaction energy before anything leaves", "definition": "The energy of the path's end less that of the reactants apart.", "eV": {"r²SCAN+rVV10": -0.36, "HSE06-D3(BJ)": -0.4, "rev-vdW-DF2": -0.32, "RPBE": -0.2}, "agreement": "The slab's 3 methods with dispersion agree on the sign, and span 0.08 eV, or 22% of r²SCAN+rVV10's value. RPBE, without dispersion, has the same sign as r²SCAN+rVV10.", "zero_point_term_to_add_eV": {"r²SCAN+rVV10": 0.2}}, {"quantity": "desorption energy of what leaves", "definition": "The energy of the products apart less that of the path's end. It includes the surface's relaxation afterwards, and no barrier to it was searched for.", "eV": {"r²SCAN+rVV10": 0.19, "HSE06-D3(BJ)": 0.19, "rev-vdW-DF2": 0.16, "RPBE": -0.11}, "agreement": "The slab's 3 methods with dispersion agree on the sign, and span 0.03 eV, or 16% of r²SCAN+rVV10's value. RPBE, without dispersion, has the opposite sign to r²SCAN+rVV10.", "zero_point_term_to_add_eV": {"r²SCAN+rVV10": -0.02}}], "rate_constants": {"about": "log₁₀ of rates in s⁻¹ over one saddle at one site, by harmonic transition-state theory. Each takes its method's energies, and r²SCAN+rVV10's quantum vibrations of the atoms that the zero-point terms cover, with those under 50 cm⁻¹ raised to that. The spread is that of the methods with dispersion. It isn't the whole error, since tunnelling, other paths, anharmonic motion and the other atoms' entropy are left out. None is given where a barrier is too low for the theory, or from a molecule that the method binds by under 3kT. They haven't been checked against measurements, and aren't rates of growth or etching.", "tables": [{"of": "From the gas over the saddle. It's for a free site and an ideal gas at 1 Torr, and holds while adsorbed molecules mostly desorb again. None is given where they would mostly fill the site.", "rates": [{"celsius": 100, "log10_per_second": {"r²SCAN+rVV10": -21.6, "HSE06-D3(BJ)": -22.5, "rev-vdW-DF2": -22.5, "RPBE": -25.3}, "spread_in_decades": 0.9}, {"celsius": 200, "log10_per_second": {"r²SCAN+rVV10": -16.3, "HSE06-D3(BJ)": -17.0, "rev-vdW-DF2": -17.1, "RPBE": -19.2}, "spread_in_decades": 0.8}, {"celsius": 300, "log10_per_second": {"r²SCAN+rVV10": -12.9, "HSE06-D3(BJ)": -13.5, "rev-vdW-DF2": -13.5, "RPBE": -15.3}, "spread_in_decades": 0.6}, {"celsius": 400, "log10_per_second": {"r²SCAN+rVV10": -10.5, "HSE06-D3(BJ)": -11.0, "rev-vdW-DF2": -11.0, "RPBE": -12.5}, "spread_in_decades": 0.5}]}, {"of": "Backwards from the path's end over the saddle. The molecule can desorb instead, so this doesn't rank gases by how readily they react.", "rates": [{"celsius": 100, "log10_per_second": {"r²SCAN+rVV10": -17.0, "HSE06-D3(BJ)": -18.5, "rev-vdW-DF2": -17.5, "RPBE": null}, "spread_in_decades": 1.5}, {"celsius": 200, "log10_per_second": {"r²SCAN+rVV10": -11.2, "HSE06-D3(BJ)": -12.3, "rev-vdW-DF2": -11.5, "RPBE": null}, "spread_in_decades": 1.1}, {"celsius": 300, "log10_per_second": {"r²SCAN+rVV10": -7.4, "HSE06-D3(BJ)": -8.3, "rev-vdW-DF2": null, "RPBE": null}}, {"celsius": 400, "log10_per_second": {"r²SCAN+rVV10": null, "HSE06-D3(BJ)": -5.5, "rev-vdW-DF2": null, "RPBE": null}}]}]}, "notes": ["A separate search over sites and conformers found no product of this equation alone that lies more than 0.05 eV below this path's.", "HSE06-D3(BJ)'s exact exchange is on VASP's coarser grid (PRECFOCK = Fast). "], "states": {"about": "All of these are r²SCAN+rVV10's, unless a key names another method. An atom's number is its place in the cell, and a bonded neighbour is any atom within about 1.3 times the sum of the covalent radii, which at a saddle can be a mere contact. Energies count from the surface before the step, with any arriving gas far away. An imaginary wavenumber is from DFT's curvature along a direction that the optimiser's model gave, so its size is roughly a lower limit. Stiff vibrations are the harmonic ones above 1300 cm⁻¹, of the atoms around the reacting bonds alone. A slab's gap and edges are those of the whole thin slab at its k-points, surface states and underside included, so they aren't the material's own. Where a molecule has no bound empty level, its LUMO is a state of its box. The dipole is the whole cell's, and is positive where its positive end is on top. Bader's charges are from VASP's smooth valence density, in basins that critic2 found, and in tests lay up to 0.23 e from those of our DFT code (about 6% of Si's, and 10% of H's). ", "in_order": [{"state": "the surface before the step", "is": "a minimum", "lengths_Å": {"Al112–C113": 1.94}, "stiff_vibrations_per_cm": [1441, 1446, 3002, 3075, 3083, 3616], "bonded_neighbours_Å": {"Al112": "O98 1.73, O120 1.74, O105 1.98, C113 1.94", "C113": "H114 1.10, H115 1.10, H116 1.10, Al112 1.94"}, "bader_charges_e": {"Al112": 2.42, "C113": -0.66}, "gap_eV": {"r²SCAN+rVV10": 5.28, "HSE06-D3(BJ)": 6.22}, "band_edges_from_the_vacuum_eV": {"r²SCAN+rVV10": {"highest_filled": -6.75, "lowest_empty": -1.47}, "HSE06-D3(BJ)": {"highest_filled": -7.5, "lowest_empty": -1.28}}, "dipole_e_Å": 0.03}, {"state": "the arriving gas", "is": "a molecule of H₂", "lengths_Å": {"H128–H129": 0.74}, "stiff_vibrations_per_cm": [4388], "bonded_neighbours_Å": {"H128": "H129 0.74", "H129": "H128 0.74"}, "bader_charges_e": {"H128": 0.0, "H129": 0.0}, "homo_lumo_gap_eV": {"r²SCAN+rVV10": 10.86, "HSE06-D3(BJ)": 11.46}}, {"state": "the path's start", "is": "a minimum", "energy_eV": -0.07, "lengths_Å": {"H129–C113": 4.65, "Al112–H128": 3.33, "H128–H129": 0.75, "Al112–C113": 1.94}, "stiff_vibrations_per_cm": [1440, 1446, 3003, 3075, 3083, 3605, 4332], "bonded_neighbours_Å": {"Al112": "O98 1.73, O120 1.74, O105 1.98, C113 1.94", "C113": "H115 1.10, H116 1.10, H114 1.10, Al112 1.94", "H128": "H129 0.75", "H129": "H128 0.75"}, "bader_charges_e": {"Al112": 2.42, "C113": -0.69, "H128": 0.01, "H129": -0.01, "sum over the atoms from the gas": 0.0}, "gap_eV": {"r²SCAN+rVV10": 5.27, "HSE06-D3(BJ)": 6.22}, "dipole_e_Å": 0.02}, {"state": "the saddle", "is": "a saddle", "energy_eV": 1.79, "lengths_Å": {"H129–C113": 1.38, "Al112–H128": 1.74, "H128–H129": 1.14, "Al112–C113": 2.2}, "angles_deg": {"H128–H129–C113": 166, "Al112–C113–H129": 49, "H129–H128–Al112": 67, "C113–Al112–H128": 78}, "imaginary_wavenumber_per_cm": 1242, "bonded_neighbours_Å": {"Al112": "H129 1.67, H128 1.74, O98 1.71, O120 1.73, O105 2.15, C113 2.20", "C113": "H116 1.09, H115 1.10, H114 1.10, H129 1.38, Al112 2.20", "H128": "Al112 1.74", "H129": "C113 1.38, Al112 1.67"}, "bader_charges_e": {"Al112": 2.47, "C113": -0.42, "H128": -0.53, "H129": 0.14}, "gap_eV": {"r²SCAN+rVV10": 4.52, "HSE06-D3(BJ)": 5.25}, "dipole_e_Å": 0.15}, {"state": "the path's end", "is": "a minimum", "energy_eV": -0.36, "lengths_Å": {"H129–C113": 1.09, "Al112–H128": 1.58, "H128–H129": 3.22, "Al112–C113": 4.42}, "bonded_neighbours_Å": {"Al112": "H128 1.58, O98 1.72, O120 1.74, O105 1.95", "C113": "H115 1.09, H116 1.09, H129 1.09, H114 1.09", "H128": "Al112 1.58", "H129": "C113 1.09"}, "bader_charges_e": {"Al112": 2.4, "C113": 0.08, "H128": -0.72, "H129": -0.03}, "gap_eV": {"r²SCAN+rVV10": 5.49, "HSE06-D3(BJ)": 6.49}, "dipole_e_Å": 0.06}, {"state": "the surface after the step", "is": "a minimum", "lengths_Å": {"Al112–H128": 1.58}, "stiff_vibrations_per_cm": [1953, 3615], "bonded_neighbours_Å": {"Al112": "H128 1.58, O98 1.72, O120 1.73, O105 1.97", "H128": "Al112 1.58"}, "bader_charges_e": {"Al112": 2.4, "H128": -0.72}, "gap_eV": {"r²SCAN+rVV10": 5.43, "HSE06-D3(BJ)": 6.43}, "band_edges_from_the_vacuum_eV": {"r²SCAN+rVV10": {"highest_filled": -6.96, "lowest_empty": -1.53}, "HSE06-D3(BJ)": {"highest_filled": -7.74, "lowest_empty": -1.31}}, "dipole_e_Å": -0.05}, {"state": "the leaving gas", "is": "a molecule of CH₄", "lengths_Å": {"H129–C113": 1.09}, "bonded_neighbours_Å": {"C113": "H115 1.09, H129 1.09, H116 1.09, H114 1.09", "H129": "C113 1.09"}, "bader_charges_e": {"C113": 0.06, "H129": -0.03}, "homo_lumo_gap_eV": {"r²SCAN+rVV10": 9.68, "HSE06-D3(BJ)": 10.15}}]}, "structures": {"about": "Positions in Å of the reacting groups and the atoms that hold them, with the vacuum along +z. The slab is periodic in its plane, so two bonded atoms may be printed a cell apart. The minima and saddles are r²SCAN+rVV10's.", "the path's start": "O98 1.60 11.28 13.83; O105 4.56 11.50 14.08; Al112 2.82 11.63 15.01; C113 3.12 10.35 16.44; H114 3.40 9.36 16.06; H115 2.22 10.21 17.04; H116 3.91 10.67 17.13; O120 2.75 13.33 15.33; H128 -0.45 12.19 15.22; H129 -1.00 12.36 15.69", "the saddle": "O98 1.64 11.24 13.83; O105 4.52 11.51 14.10; Al112 2.65 11.75 15.12; C113 3.58 10.18 16.35; H114 3.68 9.42 15.56; H115 3.28 9.63 17.25; H116 4.54 10.65 16.57; O120 2.99 13.43 15.30; H128 1.50 11.56 16.41; H129 2.40 10.86 16.52", "the path's end": "O98 1.65 11.27 13.83; O105 4.58 11.70 14.15; Al112 2.82 11.71 15.01; C113 7.13 11.16 15.87; H114 6.93 10.25 15.30; H115 8.02 10.98 16.47; H116 7.32 11.99 15.19; O120 2.60 13.39 15.40; H128 3.16 10.74 16.21; H129 6.29 11.40 16.53"}, "run_times": ["search for the lowest product with the learned potential PET-MAD and D3(BJ), 2 runs (129 to 132 atoms): 400 to 1,055 s each on 16 vCPUs (AMD EPYC).", "first guesses at the step's saddles with the learned potential PET-MAD and D3(BJ), 2 runs (129 to 132 atoms): 555 to 813 s each on 16 vCPUs (AMD EPYC).", "relaxations with a learned potential, and not DFT, 3 runs (124 to 129 atoms): 14 to 62 s each on one shared H100.", "checks of the proposed structures with the learned potential PET-MAD and D3(BJ), 3 runs (129 to 132 atoms): 46 to 156 s each on 8 vCPUs (AMD EPYC, Intel Xeon).", "r²SCAN+rVV10 relaxation in VASP, with the learned potential PET-MAD choosing the steps (112 atoms): 765 s on 16 vCPUs (AMD EPYC).", "r²SCAN+rVV10 single point in VASP, after a rough start in RPBE, 18 runs (112 to 129 atoms): 243 to 733 s each on 32 vCPUs (AMD EPYC, Intel Xeon).", "r²SCAN+rVV10 relaxation of a molecule in VASP, with the learned potential PET-MAD choosing the steps, 4 runs (2 to 20 atoms): 76 to 2,907 s each on 8 vCPUs (AMD EPYC).", "r²SCAN+rVV10 single point of a molecule in VASP, after a rough start in RPBE, 4 runs (2 to 20 atoms): 79 to 180 s each on 8 vCPUs (AMD EPYC).", "r²SCAN+rVV10 relaxation in VASP, with the learned potential PET-MAD choosing the steps, 14 runs (124 to 129 atoms): 369 to 1,883 s each on 32 vCPUs (AMD EPYC, Intel Xeon).", "search for the step's paths with the learned potential PET-MAD and D3(BJ) (129 atoms): 3,822 s on 16 vCPUs (AMD EPYC).", "searches for saddles and their ends with a learned potential, and not DFT, 3 runs (129 atoms): 10 to 118 s each on one shared H100.", "turning groups about their bonds, with no energies: 3 s on 4 vCPUs (AMD EPYC).", "r²SCAN+rVV10 search for saddles and their ends in VASP, with the learned potential PET-MAD choosing the steps (129 atoms): 7,110 s on 32 vCPUs (AMD EPYC).", "rev-vdW-DF2 single point of a molecule in VASP, after a rough start in RPBE, 2 runs (2 to 5 atoms): 25 to 49 s each on 8 vCPUs (AMD EPYC, Intel Xeon).", "RPBE single point of a molecule in VASP, after a rough start in RPBE, 2 runs (2 to 5 atoms): 20 to 21 s each on 8 vCPUs (AMD EPYC).", "HSE06-D3(BJ) single point of a molecule in VASP, after a rough start in RPBE, 2 runs (2 to 5 atoms): 20 to 36 s each on 8 vCPUs (AMD EPYC).", "rev-vdW-DF2 single point in VASP, after a rough start in RPBE, 5 runs (124 to 129 atoms): 175 to 244 s each on 16 vCPUs (AMD EPYC, Intel Xeon).", "RPBE single point in VASP, after a rough start in RPBE, 5 runs (124 to 129 atoms): 179 to 265 s each on 16 vCPUs (AMD EPYC, Intel Xeon).", "HSE06-D3(BJ) single point in VASP, after a rough start in RPBE, 5 runs (124 to 129 atoms): 340 to 686 s each on 32 vCPUs (AMD EPYC, Intel Xeon).", "r²SCAN+rVV10 force constants by finite differences in VASP, 5 runs (124 to 129 atoms): 3,178 to 5,577 s each on 32 vCPUs (AMD EPYC, Intel Xeon).", "r²SCAN+rVV10 force constants by finite differences in VASP, 2 runs (2 to 5 atoms): 261 to 841 s each on 8 vCPUs (AMD EPYC)."]}